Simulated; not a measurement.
{"material": "amorphous SiO₂/largely crystalline HfO₂ with an oxide layer of 75% W and 25% Yb", "family": "dipole layers between amorphous silica and largely crystalline hafnia", "design": {"dopant": "W", "codopant": "Yb", "share": 25}, "added_cations_1e14_per_cm2": {"W": 5.44, "Yb": 1.81}, "method": "Learned potentials made this structure. NEP89 quenched the two films, and PET-MAD relaxed them, and then, with every mass set to 25 u, melted the middle of the stack at 5000 K, held it at 3200 K for 4.5 ps, cooled it to 1400 K in 9 ps and then to 100 K, and relaxed it. r²SCAN in VASP at 420 eV (PAW, Γ point, dipole correction) then relaxed it for up to 12 steps, towards 0.12 eV/Å. Atoms tagged 0 stayed where the potentials put them, and those tagged 2 moved as one body. A threshold shift is the vacuum step of a blank, which is the same stack with a layer of HfO₂, less this stack's. The learned potential is poor for open 4f shells, so it melted Lu in place of Yb, and only the DFT relaxation tells the two apart. There Yb is trivalent, with its 4f electrons held in the core, so their levels are left out of the gap. Our DFT code has no PAW file of Eu, Gd or Yb with 4f in the core, so VASP calculated these cells. The undoped ones are our DFT code's.", "check_against_measurements": "This method missed its check: for six elements, differences between mean shifts were 0.32 V off, where 0.25 was allowed and predicting no change gives 0.44. That supports a large change's direction, and not its size. The other quantities are unchecked. No measured shift was compared for W. No measured shift was compared for Yb.", "limits": "There is no silicon channel, gate metal or fixed charge, and the layer was put at the interface by hand. The potentials have no explicit long-range electrostatics. PET-MAD's energies favour large dipoles more than r²SCAN's do, so it probably exaggerates differences between layers. The slab's free faces can set its gap. The melt's height is fixed by an assumed volume for each oxide, which the added thickness mostly repeats.", "note": "This is one small glass. Its step scatters from glass to glass by 0.6 to 1.2 V, depending on the layer, so only the mean of many is a prediction. A state's shares are of its weight inside VASP's PAW spheres, and another division would give other shares.", "zero_of_the_shifts": "The blank only adds HfO₂ to HfO₂, which should shift nothing, yet its vacuum step lies 0.26 ± 0.05 V from that of the stack with no layer, for an unknown cause. So the zero of these shifts is unsure by about that much, and those from the blank were mostly more negative than the measured ones. This layer's mean shift is negative from the blank and positive from the stack with no layer, so the calculation doesn't show which way it moves a threshold.", "threshold_shift_of_all_cells_V": {"mean": -0.183, "standard_error": 0.09, "cells": 126, "mean_from_the_stack_with_no_layer": 0.083}, "r2SCAN": {"vacuum_step_hafnia_less_silica_eV": 0.791, "slab_gap_eV": 2.138, "highest_filled_state_shares": {"Si": 0.0, "O": 0.94, "Hf": 0.06, "W": 0.0, "Yb": 0.0}, "lowest_empty_state_shares": {"Si": 0.0, "O": 0.21, "Hf": 0.02, "W": 0.77, "Yb": 0.0}, "threshold_shift_V": -2.933, "largest_force_left_eV_per_angstrom": 0.12, "dopants": {"W": {"effective_coordination_number": 4.27, "oxygen_bond_angstrom": 1.827, "share_of_its_oxygens_on_Si": 0.24, "share_of_its_oxygens_on_Hf": 0.32}, "Yb": {"effective_coordination_number": 4.81, "oxygen_bond_angstrom": 2.157, "share_of_its_oxygens_on_Si": 0.45, "share_of_its_oxygens_on_Hf": 0.09}}, "Si_O_Si_bridges": 42, "oxygens_on_one_Si": 12, "O_O_bonds": 0}, "structure_from_the_learned_potentials": {"cell_angstrom": [10.5, 10.5, 30.0], "elements": "Si Si O O O Si O Si Si O O Si O O Si O O O O O O Si O O Si Si Si Si O O O Si O O O O Si O Si O O O O O Si O O O Si O O Si O Si O O Si O O O Si O Si O O O O O Si O Si O Hf O Hf O O O O O O O O O Hf Hf Hf Hf O O O O O O O Hf Hf Hf O O O O O Hf Hf O O O O Hf O Hf O O O Hf O Hf Hf O Hf O O Hf O O O O Hf Hf Hf O Hf O O O O O Hf O Hf O O O O O O W O Yb W W O O O Yb O O O O W O W O O O O W O O O O O", "tags": "11010011101110000100101101000010011000100000001101111100010111110011101111111111112121212122211211222122222122221212212212121221212111212111122211111111111111111111111111111", "positions_angstrom": [[0.532, 8.299, 15.862], [5.682, 7.487, 9.363], [6.332, 1.3, 5.006], [4.562, 2.222, 11.674], [5.314, 8.679, 8.214], [4.929, 1.329, 5.86], [5.85, 1.997, 9.718], [8.353, 3.87, 10.369], [0.047, 2.468, 11.858], [9.841, 3.925, 6.734], [6.964, 3.766, 11.232], [7.888, 0.012, 12.572], [1.12, 3.568, 11.3], [1.359, 10.039, 5.253], [8.41, 9.022, 7.2], [3.289, 8.158, 5.433], [5.456, 6.79, 6.23], [9.239, 2.6, 10.882], [3.045, 9.826, 7.446], [9.927, 9.384, 6.771], [4.422, 6.53, 9.805], [8.284, 3.799, 7.195], [2.88, 2.434, 9.652], [8.338, 4.944, 14.582], [10.483, 0.13, 5.898], [9.323, 9.266, 10.037], [7.74, 1.018, 5.781], [6.879, 6.454, 6.924], [4.402, 2.863, 5.94], [0.426, 1.409, 6.768], [0.783, 1.069, 11.859], [3.821, 6.833, 6.212], [3.861, 0.31, 5.17], [7.078, 6.436, 17.241], [0.428, 8.492, 14.191], [8.003, 7.577, 6.595], [0.567, 2.962, 7.16], [3.082, 6.84, 7.691], [1.67, 3.573, 9.805], [7.867, 2.301, 6.767], [8.279, 9.181, 8.792], [9.19, 0.723, 5.027], [6.716, 6.516, 8.543], [3.444, 5.372, 5.586], [4.472, 10.071, 8.219], [1.948, 3.514, 6.585], [6.963, 1.298, 12.221], [3.982, 0.172, 9.708], [2.856, 9.693, 5.816], [9.619, 7.784, 10.675], [8.725, 10.154, 11.244], [3.386, 5.77, 8.846], [6.145, 8.143, 10.747], [8.54, 0.934, 15.345], [8.104, 3.951, 8.787], [0.556, 2.949, 8.778], [3.469, 4.04, 6.536], [9.827, 1.421, 16.197], [7.447, 10.14, 6.562], [7.71, 6.835, 12.306], [6.192, 2.354, 11.335], [3.149, 9.102, 13.917], [9.11, 6.581, 11.595], [10.198, 6.201, 12.803], [3.98, 4.497, 8.041], [5.157, 0.792, 7.394], [2.104, 5.115, 9.573], [6.95, 9.272, 12.958], [4.289, 1.782, 10.114], [7.414, 4.981, 6.499], [6.421, 7.845, 12.372], [0.157, 9.889, 9.441], [7.596, 6.847, 20.739], [0.467, 4.646, 20.128], [7.817, 1.186, 20.955], [4.643, 4.184, 19.045], [10.122, 3.106, 13.32], [7.788, 2.249, 19.226], [5.586, 6.492, 19.404], [5.252, 7.256, 13.239], [0.134, 2.106, 18.92], [9.442, 10.439, 20.88], [2.391, 9.542, 24.985], [5.967, 7.868, 21.437], [2.389, 2.858, 23.46], [0.714, 1.256, 20.861], [5.888, 8.107, 23.465], [0.674, 5.778, 17.462], [4.139, 6.704, 22.979], [6.057, 0.463, 20.385], [9.391, 9.538, 24.99], [7.639, 9.226, 23.172], [2.388, 1.482, 24.932], [7.906, 5.043, 20.154], [6.083, 8.45, 15.669], [4.141, 0.193, 24.557], [4.13, 7.313, 20.743], [9.259, 3.749, 19.417], [2.39, 6.733, 24.935], [0.64, 9.226, 23.169], [0.642, 6.705, 22.978], [0.481, 4.991, 15.41], [0.639, 3.976, 23.167], [5.889, 2.859, 23.46], [7.64, 0.192, 24.558], [2.387, 4.291, 24.986], [7.638, 6.706, 22.979], [2.87, 5.634, 20.46], [4.138, 1.455, 22.976], [7.64, 5.442, 24.558], [0.642, 1.454, 22.974], [9.39, 2.858, 23.459], [6.122, 2.8, 21.307], [5.891, 4.287, 24.989], [8.2, 7.902, 19.147], [4.139, 5.442, 24.56], [7.641, 1.454, 22.975], [7.924, 8.492, 17.196], [0.64, 5.442, 24.557], [9.39, 6.729, 24.932], [9.981, 8.935, 19.592], [4.14, 3.976, 23.171], [6.199, 9.398, 18.056], [9.39, 8.108, 23.464], [2.27, 7.848, 21.425], [4.143, 9.228, 23.168], [9.39, 1.478, 24.928], [9.422, 2.582, 21.327], [2.391, 8.109, 23.462], [4.02, 0.255, 20.909], [0.64, 0.193, 24.556], [9.257, 9.835, 18.005], [2.675, 3.811, 19.627], [9.623, 7.655, 16.353], [5.889, 9.536, 24.994], [5.425, 1.355, 17.464], [9.39, 4.289, 24.987], [2.017, 2.81, 21.281], [5.706, 2.467, 19.358], [5.3, 0.818, 15.133], [0.934, 6.397, 20.911], [5.891, 1.476, 24.927], [7.64, 3.976, 23.17], [5.887, 6.728, 24.934], [3.807, 9.241, 16.532], [1.906, 8.609, 11.42], [1.004, 10.3, 19.121], [0.576, 0.784, 17.529], [8.846, 0.463, 13.805], [1.751, 10.445, 10.451], [5.875, 2.421, 15.898], [9.932, 4.807, 14.039], [3.771, 1.828, 19.678], [9.548, 4.736, 17.749], [0.601, 7.226, 19.065], [4.192, 7.416, 15.074], [7.583, 2.297, 15.209], [0.872, 9.758, 16.422], [9.519, 7.582, 21.278], [4.459, 5.98, 16.739], [5.404, 9.931, 16.548], [2.039, 1.527, 17.099], [1.92, 8.142, 13.16], [4.007, 9.06, 19.93], [9.111, 5.231, 10.732], [4.888, 3.518, 15.05], [6.338, 3.731, 17.352], [5.709, 5.482, 17.852], [2.552, 6.564, 13.534], [2.015, 4.481, 17.898], [2.158, 0.081, 21.431], [1.673, 7.22, 16.225], [7.666, 10.3, 16.064]]}, "structure_after_r2SCAN": {"cell_angstrom": [10.5, 10.5, 30.0], "elements": "Si Si O O O Si O Si Si O O Si O O Si O O O O O O Si O O Si Si Si Si O O O Si O O O O Si O Si O O O O O Si O O O Si O O Si O Si O O Si O O O Si O Si O O O O O Si O Si O Hf O Hf O O O O O O O O O Hf Hf Hf Hf O O O O O O O Hf Hf Hf O O O O O Hf Hf O O O O Hf O Hf O O O Hf O Hf Hf O Hf O O Hf O O O O Hf Hf Hf O Hf O O O O O Hf O Hf O O O O O O W O Yb W W O O O Yb O O O O W O W O O O O W O O O O O", "tags": "11010011101110000100101101000010011000100000001101111100010111110011101111111111112121212122211211222122222122221212212212121221212111212111122211111111111111111111111111111", "positions_angstrom": [[0.782, 8.317, 15.887], [5.701, 7.493, 9.381], [6.332, 1.3, 5.006], [4.543, 2.268, 11.658], [5.314, 8.679, 8.214], [4.929, 1.329, 5.86], [5.844, 2.063, 9.703], [8.319, 3.992, 10.381], [0.044, 2.547, 11.898], [9.841, 3.925, 6.734], [6.899, 3.888, 11.195], [7.893, 0.135, 12.534], [1.135, 3.618, 11.306], [1.359, 10.039, 5.253], [8.41, 9.022, 7.2], [3.289, 8.158, 5.433], [5.456, 6.79, 6.23], [9.225, 2.768, 10.95], [3.045, 9.826, 7.446], [9.927, 9.384, 6.771], [4.433, 6.535, 9.801], [8.284, 3.799, 7.195], [2.872, 2.437, 9.634], [8.472, 5.073, 14.672], [10.483, 0.13, 5.898], [9.319, 9.346, 10.036], [7.74, 1.018, 5.781], [6.879, 6.454, 6.924], [4.402, 2.863, 5.94], [0.426, 1.409, 6.768], [0.737, 1.126, 11.812], [3.821, 6.833, 6.212], [3.861, 0.31, 5.17], [7.346, 6.559, 17.208], [0.543, 8.468, 14.218], [8.003, 7.577, 6.595], [0.567, 2.962, 7.16], [3.082, 6.84, 7.691], [1.662, 3.582, 9.81], [7.867, 2.301, 6.767], [8.279, 9.181, 8.792], [9.19, 0.723, 5.027], [6.716, 6.516, 8.543], [3.444, 5.372, 5.586], [4.472, 10.071, 8.219], [1.948, 3.514, 6.585], [6.994, 1.453, 12.219], [4.005, 0.193, 9.701], [2.856, 9.693, 5.816], [9.641, 7.906, 10.735], [8.663, 10.288, 11.159], [3.392, 5.776, 8.852], [6.185, 8.136, 10.753], [8.771, 0.972, 15.288], [8.104, 3.951, 8.787], [0.556, 2.949, 8.778], [3.469, 4.04, 6.536], [10.098, 1.412, 16.09], [7.447, 10.14, 6.562], [7.781, 6.998, 12.419], [6.17, 2.456, 11.327], [3.228, 9.172, 13.886], [9.13, 6.687, 11.639], [10.263, 6.215, 12.759], [3.98, 4.497, 8.041], [5.157, 0.792, 7.394], [2.105, 5.12, 9.558], [6.91, 9.426, 12.894], [4.291, 1.808, 10.103], [7.414, 4.981, 6.499], [6.443, 7.943, 12.412], [0.152, 9.958, 9.419], [7.887, 6.902, 20.732], [0.762, 4.709, 20.024], [8.098, 1.24, 20.92], [4.919, 4.217, 18.978], [10.205, 3.164, 13.376], [8.052, 2.313, 19.196], [5.872, 6.521, 19.403], [5.266, 7.353, 13.258], [0.375, 2.138, 18.879], [9.723, 10.492, 20.851], [2.677, 9.56, 24.942], [6.252, 7.886, 21.411], [2.675, 2.875, 23.416], [0.999, 1.301, 20.837], [6.175, 8.124, 23.422], [0.916, 5.823, 17.496], [4.425, 6.721, 22.936], [6.348, 0.524, 20.352], [9.677, 9.556, 24.947], [7.925, 9.243, 23.129], [2.675, 1.499, 24.889], [8.226, 5.12, 20.113], [6.194, 8.519, 15.571], [4.427, 0.21, 24.514], [4.413, 7.342, 20.727], [9.53, 3.784, 19.392], [2.676, 6.75, 24.892], [0.926, 9.243, 23.126], [0.928, 6.722, 22.935], [0.681, 5.126, 15.401], [0.925, 3.993, 23.124], [6.176, 2.876, 23.417], [7.927, 0.209, 24.515], [2.673, 4.308, 24.943], [7.924, 6.723, 22.936], [3.152, 5.673, 20.417], [4.424, 1.472, 22.933], [7.926, 5.459, 24.515], [0.928, 1.471, 22.931], [9.676, 2.875, 23.416], [6.403, 2.846, 21.271], [6.177, 4.304, 24.946], [8.457, 8.008, 19.163], [4.425, 5.459, 24.517], [7.927, 1.471, 22.932], [8.189, 8.583, 17.235], [0.926, 5.459, 24.514], [9.676, 6.746, 24.889], [10.256, 8.99, 19.584], [4.426, 3.994, 23.128], [6.47, 9.467, 17.995], [9.676, 8.125, 23.42], [2.547, 7.871, 21.387], [4.429, 9.246, 23.125], [9.676, 1.495, 24.885], [9.699, 2.636, 21.282], [2.677, 8.126, 23.419], [4.311, 0.296, 20.903], [0.927, 0.21, 24.512], [9.53, 9.911, 17.991], [2.956, 3.87, 19.572], [9.914, 7.658, 16.461], [6.175, 9.553, 24.951], [5.695, 1.448, 17.416], [9.676, 4.306, 24.944], [2.282, 2.861, 21.214], [5.974, 2.513, 19.35], [5.566, 0.894, 15.075], [1.226, 6.432, 20.884], [6.177, 1.494, 24.884], [7.926, 3.994, 23.126], [6.173, 6.745, 24.892], [3.991, 9.387, 16.547], [1.939, 8.666, 11.368], [1.278, 10.333, 19.09], [0.824, 0.819, 17.501], [8.94, 0.532, 13.704], [1.743, 10.509, 10.443], [6.125, 2.523, 15.859], [10.057, 4.886, 14.089], [4.065, 1.869, 19.662], [9.821, 4.748, 17.71], [0.865, 7.283, 19.05], [4.25, 7.533, 15.153], [7.851, 2.356, 15.194], [1.143, 9.778, 16.4], [9.813, 7.628, 21.245], [4.703, 6.099, 16.75], [5.631, 10.01, 16.487], [2.284, 1.585, 17.043], [2.013, 8.175, 13.124], [4.32, 9.094, 19.949], [9.001, 5.404, 10.679], [5.134, 3.6, 14.961], [6.628, 3.836, 17.256], [5.992, 5.569, 17.824], [2.648, 6.585, 13.445], [2.302, 4.552, 17.844], [2.449, 0.138, 21.385], [1.982, 7.27, 16.182], [7.933, 10.294, 15.991]]}, "run_times": ["melt and quench of 2 cells with the learned potential PET-MAD, 64 runs (173 atoms): 2,274 to 6,916 s each on 4 vCPUs (AMD EPYC, Intel Xeon).", "r²SCAN relaxation in VASP, 128 runs (173 atoms): 1,358 to 14,206 s each on 16 vCPUs (AMD EPYC, Intel Xeon).", "HSE06 single point in VASP, 4 runs (173 atoms): 2,264 to 3,886 s each on 16 vCPUs (AMD EPYC, Intel Xeon)."]}